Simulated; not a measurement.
{"formula": "Gd2Hf2O7", "space_group": "Fd-3m", "property": "effective masses", "method": {"name": "r²SCAN without spin–orbit coupling or phonons, as the bare bands' conductivity masses, averaged over each edge's carriers at 300 K", "program": "The DFT code and BoltzTraP2 26.3.1", "known_error": "We have no test on magnets, whose masses depend strongly on the functional."}, "notes": ["The distance to the next band is the least at one k-point, among the states within 0.1 eV of the edge.", "The masses are averaged over magnetic domains.", "Spin–orbit coupling on its heavy atoms can change the masses markedly.", "The moments are held in their order, which a real crystal may have lost at 300 K. Another order, even of nearly the same energy, can halve or double a heavy mass.", "The remaining notes are on the crystal's structure and ground state.", "The gap in r²SCAN is typically 20 to 30% too narrow, by our tests.", "r²SCAN can choose the wrong magnetic order, or give one to a crystal that really has none."], "values": {"electron_mass_mₑ": 0.75, "electron_density_of_states_mass_mₑ": 0.71, "effective_density_of_conduction_states_at_300_K_per_cm3": 1.5e+19, "conduction_bottom_at": "Γ", "distance_to_the_next_conduction_band_of_its_spin_eV": 0.36, "hole_mass_mₑ": 1.5, "hole_density_of_states_mass_mₑ": 2.3, "effective_density_of_valence_states_at_300_K_per_cm3": 9e+19, "valence_top_at": "X", "distance_to_the_next_valence_band_of_its_spin_eV": 0.0}, "structure": {"origin_choice": 2, "cell": {"a": 10.536}, "sites": [["Gd", "16c", 0, 0, 0], ["Hf", "16d", 0.5, 0.5, 0.5], ["O", "8a", 0.125, 0.125, 0.125], ["O", "48f", 0.4139, 0.125, 0.125]], "relaxed_in": "r²SCAN", "starting_structure": "a calculated one from the Materials Project"}, "ground_state": {"method": "r²SCAN", "program": "dft", "energy_above_hull_meV_per_atom": 0, "magnetic_order": "antiferromagnetic"}, "run_times": {"this_property": ["r²SCAN single point with band energies, 6 runs (22 atoms, 5×5×5 k-mesh, spin-polarised): from 21 s (bands at 46 k-points) to 95 s (bands at 250 k-points) on 16 vCPUs, summing to 5.1 min.", "BoltzTraP2, band interpolation and Boltzmann transport (22 atoms, 18 bands, 594 irreducible k-points): 32 s on 4 vCPUs (AMD EPYC).", "Together these used 84 vCPU-minutes."]}}